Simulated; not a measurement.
{"defect": "a vacancy of O", "passivant": "2 F", "place": "0.6 Å into the amorphous In₃GaZn₂O₈ from interface 2, amorphous In₃GaZn₂O₈ over amorphous Al₂O₃", "stack": "amorphous Al₂O₃ on amorphous In₃GaZn₂O₈", "series": ["the passivants of one O vacancy (at O135, a vacancy of O) in a stack of amorphous Al₂O₃ on amorphous In₃GaZn₂O₈, by the passivant", "2 F, at the vacancy that O135 leaves in a stack of amorphous Al₂O₃ on amorphous InGa₃Zn₂O₈, and in stacks made from the same glass, by the channel's share of In among In and Ga"], "model": "The clean cell has 270 atoms and is 11.0 × 11.0 Å in the plane. It repeats 15 Å of amorphous In₃GaZn₂O₈ and 12 Å of amorphous Al₂O₃, with no vacuum. The periodic stack has 15 Å of amorphous In₃GaZn₂O₈ and 12 Å of amorphous Al₂O₃, with two abrupt interfaces and no hydrogen. Both glasses were melted and quenched together, with walls to keep their cations from mixing, on the learned potential NEP89, and then annealed on the learned potential PET-MAD, while a restraint kept the layers from polarising along the normal. This one was chosen from 8 that r²SCAN relaxed, by their energies, gaps, built-in fields and odd coordinations. It was quenched as InGaZnO₄, and In then replaced half of the Ga, evenly in depth and on the sites with more neighbours. r²SCAN aged it by keeping whichever of 882 local disturbances lowered it, and relaxed its atoms and its period at a fixed area. The glass rearranged on that replacement, with atoms moving by up to 2.1 Å, so a site may have other neighbours than in the InGaZnO₄ stack. It is one model of many possible local structures.", "method": "Plane-wave PAW DFT in our DFT code, with waves that fade out about a cutoff of 510 eV and end at 561, the one k-point (¼, ¼, ¼) and 0.01 eV of Gaussian smearing. The meta-GGA r²SCAN and the screened hybrid HSE06 each relaxed all the atoms, at a fixed lattice. The learned potential PET-MAD, which knows no charge, relaxed 50 starts of the bare defect and 56 with the passivant, and proposed their forms. Rough neutral single points, and then the relaxed states' orbitals, suggested which charges could be stable with the Fermi level between about -0.5 and 3.9 eV on HSE06's scale below. No charge past ±4 was tried, nor past ±2 in a cell that differs from the clean one only by an O atom or an added H. r²SCAN relaxed the likeliest forms, and any that were built by rule, with the charge +2, +1 or 0 when bare and 0 with the passivant. In each charge that the bare defect or the passivated one held, it also relaxed any new form among the lowest two that another learned potential found from those forms and 32 or more distortions. For the bare and the passivated defect that search had two rounds, whose starts and forms are counted together, repeats included. The second had more and other distortions, and handed up to twice as many forms to r²SCAN. HSE06 relaxed the lowest of them, and further starts. Each charge's lowest state was then solved again with a free spin and a search for lower electronic states. A charge counts only if it stays at the defect, and its periodic images are removed by this study's own solution of Komsa and Pasquarello's model for layered dielectrics. The single points are only of the charges that HSE06 holds. So small a cell can't show a shallow level. A layer's band edges are calculated apart, in the same functional on a k-mesh, and lined up by the potential at its inner atoms. They are the bulk material's, and lack a thin layer's confinement, though a monolayer's are those of the lone sheet. A crystal's have r²SCAN's shift from spin–orbit coupling, which nothing else has, and a glass's lie in the tails of its bands. No energy has vibrations or temperature.", "known_errors": "Against 10 measured activation energies of H₂'s reaction with dangling bonds and of the H's loss, with zero-point terms, HSE06 was 0.35 eV off on average (16% of their size). That missed our marks, but beat predicting no change between like cases. The others' mean misses were: HISS 0.36 eV (17%), r²SCAN 0.39 eV (18%). At the Si and Ge of a channel, its barriers counted from H₂ in the gas were on average 0.33 eV too low (21%), and its energies to free an H atom 0.48 eV too high (18%). Some of the measured barriers count from H₂ dissolved in the oxide, which could move that first error by 0.1 eV (6%) either way. Those are all in Si, SiGe, SiC or SiO₂, and no other material's, passivant's or step's energy was checked. r²SCAN's anharmonic X–H stretches were on average 2.6% from 12 measured ones, some of them on free surfaces. That failed our check, as it did no better between like cases than predicting no change. Against 10 measured levels of dangling bonds at Si and SiC under SiO₂, HSE06 was 0.58 eV off on average (28% of the gap). That failed our check, as it did no better between like cases than predicting no change. On Si its +1/0 levels were on average 0.31 eV too low (28%), and its 0/−1 levels 0.13 eV too high (12%). On SiC those of a C adatom over a second-layer C, which may not be the measured centre, were 2.01 eV too high (62%). Against 46 measured levels of main-group defects in bulk crystals, placed in the middle of such stacks' channels, HSE06 gave a value for 43, and was 0.13 eV off on average (7% of the gap). That missed our marks, but beat predicting no change between like cases. Against 24 measured levels of transition metals placed likewise, HSE06 was 0.18 eV off on average (13% of the gap). That passed our check. Against 9 measured levels in insulators, which are less surely assigned, HSE06 gave a value for 7, and was 0.54 eV off on average (8% of the insulator's calculated gap), mostly too low. That missed our marks, but beat predicting no change between like cases. Against 36 measured valence offsets at insulators, HSE06 was 0.73 eV off on average (36% of their size), mostly too low. That missed our marks, but beat predicting no change between like cases. HSE06's isotropic hyperfine couplings were a median of 22% from 9 measured ones. That missed our marks, but beat predicting no change between like cases. A 4×4 k-mesh moved r²SCAN's formation energies of seven defects by up to 0.03 eV (about 1%) in a stack on Si that is 12 Å wide, and a Si vacancy's by 0.18 eV (about 5%) in one of 11 Å. The search for forms had one round unless the method says two, and it can miss a lower one, above all in a glass. After one round, a harder search put some charge over 0.1 eV lower in r²SCAN in 18 of 70 random defects, by 0.55 eV on average (19% of those formation energies) and up to 1.3. After two, a third round did so in 8 of 50 others, by 0.47 eV on average (23% of those formation energies) and up to 1.0. A state with fewer than two unpaired electrons had our DFT code's light search for lower electronic states, and its standard one lowered none of 180 such states. In 139 defects, VASP's r²SCAN levels on the same structures differed by 0.02 eV on average (0.8% of the first layer's HSE06 gap). In 73 cases drawn at random, a wider search from another seed found a passivated form over 0.1 eV lower in r²SCAN for 21, by up to 3.44 eV (74% of its binding energy). In 69 cases, VASP's r²SCAN binding energy on the same structures differed by 0.03 eV on average (0.5%).", "notes": ["The lone interstitial: In HSE06's charge −1 it brings the new bonds In30–F271, Zn54–F271 and O134–Al171.", "Bare: In charge +2 the atoms ended in different forms in HSE06 and r²SCAN, so part of their difference is one of structure.", "Bare: No vacancy was annealed. An ionic glass can close up around an ionised one, so charge +2 may reach lower forms, which would raise its levels. In two bulk cells of amorphous IGZO, anneals gained 0.5 to 0.9 eV, though much of that may have been the glass's own ageing.", "Bare: A level within about 1 eV of an edge of amorphous In₃GaZn₂O₈ may be that of a carrier which the glass traps by itself, beside the defect.", "Bare: At a level outside the gap of amorphous In₃GaZn₂O₈, one of the two charges would in time give its carrier to those bands. It stays at the defect here, since this thin cell's gap is wider or its own atoms hold it.", "With the passivant: In charge 0 the atoms ended in different forms in HSE06 and r²SCAN, so part of their difference is one of structure.", "With the passivant: No other charge was run, as no form had an orbital at the defect that could take one in that range. This cell can't show a shallow level.", "Bare: In a separate study of the same states, a cell of twice the area moved HSE06's level +2/+1 by -0.31 eV (14% of the gap). So the levels aren't converged to better than that."], "conventions": "Edges, levels and orbitals count from each functional's own valence edge of amorphous In₃GaZn₂O₈, where that layer comes nearest to the bare defect, though a lone interstitial inside that layer counts from the edge at its own place. A built-in field makes that edge vary with depth, which moves any energy that changes the charge. A binding energy is what it takes to remove the passivant, and a reaction energy is negative where passivation gives energy off. An energy at an edge or at mid-gap has the Fermi level there in amorphous In₃GaZn₂O₈, and each defect in its lowest held charge. Atoms keep their numbers in the clean stack, added ones follow those, and z runs across the layers. Each near atom is at its periodic image nearest the defect, so a bond may cross the cell's edge. An IAO charge is an atom's charge in our DFT code's intrinsic atomic orbitals.", "band_edges_eV": {"HSE06": {"amorphous In₃GaZn₂O₈": {"valence": 0.0, "conduction": 2.26}, "amorphous Al₂O₃": {"valence": -0.51, "conduction": 4.93}}, "HISS": {"amorphous In₃GaZn₂O₈": {"valence": 0.0, "conduction": 3.19}, "amorphous Al₂O₃": {"valence": -0.6, "conduction": 5.9}}, "TASK": {"amorphous In₃GaZn₂O₈": {"valence": 0.0, "conduction": 2.07}, "amorphous Al₂O₃": {"valence": -0.63, "conduction": 5.48}}, "r²SCAN": {"amorphous In₃GaZn₂O₈": {"valence": 0.0, "conduction": 1.18}, "amorphous Al₂O₃": {"valence": -0.51, "conduction": 3.86}}}, "binding_energy_eV": {"against 2 free F atoms": {"with both in charge 0": {"HSE06": 10.34, "HISS": 10.75, "r²SCAN": 10.96}, "at the valence edge": {"HSE06": 5.08, "HISS": 4.22, "r²SCAN": 7.76}, "at mid-gap": {"HSE06": 7.34, "HISS": 7.41, "r²SCAN": 8.94}, "at the conduction edge": {"HSE06": 9.6, "HISS": 10.6, "r²SCAN": 10.12}}, "against 2 separate atoms of interstitial F, as found at one place 5.9 Å into the amorphous In₃GaZn₂O₈": {"at the valence edge, where HSE06 gives that the charge −1": {"r²SCAN": 2.44}, "at mid-gap, where HSE06 gives that the charge −1": {"r²SCAN": 2.44}, "at the conduction edge, where HSE06 gives that the charge −1": {"r²SCAN": 2.44}}}, "reaction_energy_at_mid-gap_eV": {"exchanging atoms with F₂ molecules": {"HSE06": -5.79, "HISS": -6.11, "r²SCAN": -7.23}}, "effect on the gap of amorphous In₃GaZn₂O₈": {"bare, it has the charge +2 across the gap, as a fixed charge or an ionised donor; with the passivant, it is neutral across the gap": ["HSE06", "HISS", "r²SCAN"]}, "lowest_held_charges_as_the_Fermi_level_rises_through_that_gap": {"bare": {"HSE06": ["+2"], "HISS": ["+2"], "TASK": ["+2", "0"], "r²SCAN": ["+2"]}, "passivated": {"HSE06": ["0"], "HISS": ["0"], "r²SCAN": ["0"]}}, "charge_transition_levels_eV": {"bare": {"+2/0": {"HSE06": 2.63, "HISS": 3.26, "TASK": 1.78, "r²SCAN": 1.6}, "+1/0, which are never the lowest together in HSE06": {"HSE06": 2.29, "TASK": 1.15, "r²SCAN": 1.42}}, "passivated": "No deep level was found."}, "agreement_of_the_functionals": {"spread_of_the_binding_energy_at_mid-gap": "1.60 eV, or 22% of HSE06's binding energy", "all_give_the_reaction_with_the_elements_one_sign": true, "all_give_one_effect_on_the_gap": true}, "bare_at_mid-gap_in_HSE06": [{"charge": "+2", "net_spin_moment_mu_B": 0, "atoms": [{"atom": "Al181", "bonds_angstrom": {"O114": 1.723, "O208": 1.756, "O194": 1.773, "O73": 1.874}, "bond_angles_degrees": [83.4, 86.0, 98.5, 109.9, 138.2, 151.2], "iao_charge": 1.36, "iao_charge_in_the_clean_stack": 1.33}, {"atom": "Ga5", "bonds_angstrom": {"O121": 1.814, "O96": 1.882, "O238": 1.902, "O257": 1.911}, "bond_angles_degrees": [93.1, 96.9, 106.2, 106.6, 122.0, 123.9], "iao_charge": 1.06, "iao_charge_in_the_clean_stack": 1.07}, {"atom": "In32", "bonds_angstrom": {"O256": 2.014, "O209": 2.08, "O80": 2.095, "O257": 2.176}, "bond_angles_degrees": [74.5, 83.1, 106.3, 117.4, 126.0, 147.7], "iao_charge": 1.24, "iao_charge_in_the_clean_stack": 1.23}, {"atom": "O89", "bonds_angstrom": {"Al160": 1.712, "Al143": 1.863, "In9": 2.132}, "bond_angles_degrees": [91.9, 127.8, 137.6], "iao_charge": -0.9, "iao_charge_in_the_clean_stack": -0.82}, {"atom": "In17", "bonds_angstrom": {"O95": 2.066, "O131": 2.071, "O75": 2.113, "O243": 2.141, "O64": 2.332}, "iao_charge": 1.15, "iao_charge_in_the_clean_stack": 1.14}, {"atom": "O238", "bonds_angstrom": {"Ga5": 1.902, "Zn58": 1.951, "In19": 2.106}, "bond_angles_degrees": [87.7, 93.4, 111.1], "iao_charge": -0.95, "iao_charge_in_the_clean_stack": -0.98}, {"atom": "In27", "bonds_angstrom": {"O118": 2.079, "O69": 2.107, "O116": 2.261, "O257": 2.317, "O252": 2.412, "O120": 2.44}, "iao_charge": 1.21, "iao_charge_in_the_clean_stack": 1.23}, {"atom": "O198", "bonds_angstrom": {"Zn51": 2.008, "Zn58": 2.039, "In4": 2.148, "In26": 2.338}, "bond_angles_degrees": [85.6, 95.4, 106.6, 111.0, 111.4, 136.8], "iao_charge": -1.03, "iao_charge_in_the_clean_stack": -0.96}], "distances_across_the_defect_angstrom": {"Ga5–In32": 3.52, "Al181–In32": 3.94, "Al181–Ga5": 4.7}, "new_bonds_angstrom": {"Ga5–O238": 1.9, "In19–O126": 2.4, "In27–O120": 2.44, "In27–O252": 2.41, "Zn58–O198": 2.04, "O73–Al181": 1.87, "O86–Al185": 2.22, "Al170–O222": 2.0}, "broken_bonds_angstrom": {"Ga5–O89": 3.19, "In17–O238": 2.71, "In27–O198": 2.67, "In28–O94": 3.21, "In32–O109": 2.71, "Zn58–O256": 3.24, "O97–Al187": 2.55, "Al165–O222": 2.92}, "largest_move_of_a_host_atom_angstrom": {"within 5 Å": 1.49, "beyond": 0.68}, "included_correction_for_periodic_images_eV": 0.16}], "passivated_in_HSE06": [{"charge": "0", "net_spin_moment_mu_B": 0, "atoms": [{"atom": "F271", "bonds_angstrom": {"Al181": 1.805, "In32": 2.118}, "bond_angles_degrees": [128.2], "iao_charge": -0.52}, {"atom": "F272", "bonds_angstrom": {"Al181": 1.833, "Ga5": 1.953}, "bond_angles_degrees": [133.2], "iao_charge": -0.5}, {"atom": "Al181", "bonds_angstrom": {"O114": 1.796, "F271": 1.805, "F272": 1.833, "O208": 1.837, "O194": 1.84, "O73": 2.233}, "iao_charge": 1.33, "iao_charge_in_the_clean_stack": 1.33}, {"atom": "Ga5", "bonds_angstrom": {"O257": 1.889, "O96": 1.939, "O121": 1.939, "F272": 1.953, "O89": 2.011}, "iao_charge": 1.09, "iao_charge_in_the_clean_stack": 1.07}, {"atom": "In32", "bonds_angstrom": {"O256": 2.081, "O80": 2.113, "F271": 2.118, "O209": 2.129, "O257": 2.275, "O109": 2.372}, "iao_charge": 1.26, "iao_charge_in_the_clean_stack": 1.23}], "distances_across_the_defect_angstrom": {"Al181–Ga5": 3.48, "Ga5–In32": 3.52, "Al181–In32": 3.53}, "new_bonds_angstrom": {"Ga5–F272": 1.95, "In32–F271": 2.12, "O73–Al181": 2.23, "Al181–F271": 1.81, "Al181–F272": 1.83}, "largest_move_of_a_host_atom_angstrom": {"within 5 Å": 0.73, "beyond": 0.21}, "included_correction_for_periodic_images_eV": 0.0, "near_atoms_angstrom": {"F272": [0.95, -0.72, -0.01], "F271": [-0.65, 1.0, 0.12], "Al181": [0.59, 0.67, -1.15], "O73": [-0.77, -0.8, -2.13], "Ga5": [0.01, -2.39, 0.4], "In32": [-2.52, 0.05, 0.4], "O114": [1.7, 1.97, -0.61], "O194": [1.66, -0.27, -2.31], "O257": [-1.85, -2.11, 0.6], "O208": [-0.41, 1.72, -2.28], "O121": [0.6, -1.89, 2.18], "O256": [-1.97, -0.16, 2.39], "Al160": [0.66, -1.69, -2.59], "Al166": [-1.73, 0.57, -2.63], "O89": [0.74, -2.99, -1.38], "O209": [-3.1, 0.71, -1.55], "Zn48": [2.56, -1.74, 2.02], "Zn46": [0.95, 3.59, 0.07], "O109": [-2.72, 2.31, 1.08], "In35": [-1.56, 2.02, 2.79], "O93": [3.38, -2.36, 0.36], "O96": [0.16, -4.32, 0.47], "O80": [-4.62, 0.27, 0.39]}}], "higher_forms_with_the_passivant": {"charge 0": {"HSE06": [{"eV_higher": 0.05, "net_spin_moment_mu_B": 0, "new_bonds_angstrom": {"In32–F272": 2.34, "O73–Al151": 1.91, "Al181–F271": 1.75, "Al181–F272": 1.96}, "broken_bonds_angstrom": {"O97–Al187": 2.35, "Al151–O233": 2.74}}], "r²SCAN": [{"eV_higher": 0.03, "net_spin_moment_mu_B": 0, "new_bonds_angstrom": {"In28–F272": 2.37, "In32–F271": 2.23, "Zn46–O77": 2.21, "Zn46–O128": 2.23, "O73–Al151": 1.96, "Al181–F271": 1.97, "Al181–F272": 1.75}, "broken_bonds_angstrom": {"Zn46–O136": 2.91, "O97–Al187": 2.49, "Al151–O233": 2.76}}, {"eV_higher": 0.09, "net_spin_moment_mu_B": 0, "new_bonds_angstrom": {"In28–F271": 2.3, "In32–F272": 2.27, "O73–Al151": 1.97, "Al170–O222": 2.2, "Al181–F271": 1.76, "Al181–F272": 1.91}, "broken_bonds_angstrom": {"In28–O94": 2.84, "O97–Al187": 2.59, "Al151–O233": 2.73, "Al165–O222": 2.81}}, {"eV_higher": 0.15, "net_spin_moment_mu_B": 0, "new_bonds_angstrom": {"Ga5–F271": 2.01, "In32–F272": 2.35, "Al170–O222": 2.27, "Al181–F271": 1.83, "Al181–F272": 1.82}, "broken_bonds_angstrom": {"O97–Al187": 2.56, "Al165–O222": 2.73}}, {"eV_higher": 1.05, "net_spin_moment_mu_B": 0, "new_bonds_angstrom": {"In27–F272": 2.17, "In32–F271": 2.25, "In32–F272": 2.09, "Al181–F271": 1.73}, "broken_bonds_angstrom": {"In32–O257": 2.61}}]}}, "run_times": ["r²SCAN relaxation in our DFT code, 52 runs (269 to 271 atoms): 64 to 851 s each on 16 vCPUs (AMD EPYC, Intel Xeon).", "search of the defect's forms with the learned potential PET-MAD, 6 runs (269 to 271 atoms): 242 to 641 s each on 16 vCPUs (AMD EPYC).", "r²SCAN single point with a search for lower states in our DFT code, 6 runs (269 to 271 atoms): 129 to 301 s each on 16 vCPUs (AMD EPYC, Intel Xeon).", "r²SCAN rough single points on the proposed forms in our DFT code, 10 runs (269 to 271 atoms): 51 to 300 s each on 16 vCPUs (AMD EPYC, Intel Xeon).", "relaxations with a learned potential, and not DFT, 10 runs (269 to 271 atoms): 9 to 19 s each on one shared H100.", "HSE06 relaxation in our DFT code, 3 runs (270 to 271 atoms): 16 to 33 s each on one H200.", "HSE06 single point with a search for lower states in our DFT code (270 atoms): 598 s on 32 vCPUs (AMD EPYC).", "HSE06 relaxation in our DFT code, 4 runs (269 to 271 atoms): 296 to 696 s each on 16 vCPUs (AMD EPYC).", "HSE06 relaxation in our DFT code (269 atoms): 19 s on one H100.", "HSE06 relaxation in our DFT code (269 atoms): 550 s on 32 vCPUs (AMD EPYC).", "HSE06 single point with a search for lower states in our DFT code, 4 runs (269 to 271 atoms): 34 to 40 s each on one H200.", "HSE06 single point with a search for lower states in our DFT code (269 atoms): 60 s on one H100.", "HISS single point with a search for lower states in our DFT code, 3 runs (269 to 271 atoms): 50 to 53 s each on one H200.", "HISS single point with a search for lower states in our DFT code (270 atoms): 909 s on 32 vCPUs (Intel Xeon).", "HISS single point with a search for lower states in our DFT code (269 atoms): 87 s on one H100.", "TASK single point with a search for lower states in our DFT code, 4 runs (269 to 270 atoms): 136 to 422 s each on 16 vCPUs (AMD EPYC)."]}